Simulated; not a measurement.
{"formula": "Sr2RuTaO6", "space_group": "Fm-3m", "property": "optical response and colour of a metal", "method": {"name": "r²SCAN", "program": "dft", "known_error": "In our tests on 21 metals, its reflectance near 633 nm missed the measured one by 4 percentage points in the median, but by 19 to 28 in copper, TiN and AuAl₂, and in an earlier test by 38 in VN."}, "notes": ["The spectrum is that of independent particles, without local fields or spin–orbit coupling. The free electrons' damping isn't calculated, but taken as 0.1 eV. The transitions between bands are smeared by 0.1 eV, and their lifetimes, which would smooth peaks and dips, are left out.", "A reflectance is a flat surface's at normal incidence, and the colour is that of its mirror reflection in daylight. They and ε are means over polarisations. The film is free-standing and has that mean ε, and the sunlight is AM1.5G. The sphere is far smaller than the wavelength, and a value for a range is a mean over photon energy.", "These are the figures of the magnetic order that is given, and can change much with that order. The plasma energy and colour can be far off if the moments are false.", "The lowest plasmon is taken as the first energy at which ε₁ rises through zero with an ε₂ under 2, or under 5 if that zero is sharp. The strongest peak of energy loss can lie far higher.", "The remaining notes are on the crystal's structure and ground state.", "Without a U, r²SCAN can turn an insulating oxide or halide with moments into a metal.", "The magnetic orders were compared without spin–orbit coupling, which is strong on Ru, and can change which is lowest.", "r²SCAN can give a metal moments that are too large, or that the real one lacks, and can choose the wrong order."], "caution": "The crystal's structure or ground state is in some doubt; see the notes after the results.", "values": {"unscreened_plasma_energy_of_free_electrons_eV": 2.21, "lowest_plasmon_eV": 0.97, "interband_onset_eV": null, "width_of_clear_window_above_plasmon_eV": 1.64, "reflectance_percent": {"450 nm": 29, "550 nm": 18, "633 nm": 15, "650 nm": 15}, "permittivity_at_633_nm": {"ε1": 5.2, "ε2": 0.06}, "interband_ε2": {"0.5 eV": 0.65, "0.75 eV": 0.15, "1 eV": 0.05, "1.25 eV": 0.02, "1.5 eV": 0.0, "2 eV": 0.0, "3 eV": 4.0, "5 eV": 0.34}, "colour_CIELAB": {"L*": 50, "a*": 0, "b*": -14, "C*": 14}, "sunlight_absorbed_by_an_opaque_piece_percent": 78, "daylight_through_a_10_nm_film_percent": 90, "absorption_of_a_small_sphere_in_water_um2_per_um3": {"400 to 700 nm": 4.1, "700 to 1350 nm": 1.4}, "mean_interband_ε2_from_800_to_2500_nm": 0.11}, "structure": {"cell": {"a": 7.965}, "sites": [["Sr", "8c", 0.25, 0.25, 0.25], ["Ru", "4a", 0, 0, 0], ["Ta", "4b", 0.5, 0.5, 0.5], ["O", "24e", 0.2527, 0, 0]], "relaxed_in": "r²SCAN", "starting_structure": "a calculated one from the Alexandria database"}, "ground_state": {"method": "r²SCAN", "program": "dft", "energy_above_hull_meV_per_atom": 20, "magnetic_order": "ferromagnetic"}, "notes_on_the_results": {"notes": ["With the transitions between bands, the lowest plasmon lies at 0.97 eV, where the mean ε₁ rises through zero and ε₂, with the free electrons' part, is 0.59.", "Up to 8 eV, the mean ε₂ of the transitions between bands has local peaks of 5.1 at 2.8 eV, 8.0 at 3.7 eV and 9.3 at 6.6 eV. It is already over 1 at 0.3 eV, the lowest energy that is looked at, so no onset is given. But it falls under 1 higher up. Counting only energies below 5 eV, it stays there longest from 0.45 eV, and that stretch ends at 2.60 eV. It stays under 1 from the plasmon up to 2.60 eV, which is a clear window of 1.64 eV.", "Between 0.5 and 5 eV, a small sphere of it in water absorbs with its most prominent peak at 0.77 eV, where its cross-section for each volume is 69 μm² per μm³ and ε is −3.5 + 1.2i. The sphere's plasmon needs ε₁ near −3.5 and a small ε₂.", "The remaining notes are on the crystal's structure and ground state.", "The Ru ions lie on a symmetry axis and, by a rough count from the net moment, may have their d level partly filled. Uniform strains that split it led to no clearly lower state, but no run started from a Jahn–Teller distortion that alternates from ion to ion. So r²SCAN could have missed a gap that needs such a distortion, or an order of the orbitals or charges."]}, "run_times": {"this_property": ["r²SCAN single point with independent-particle optics (10 atoms, 1,024 k-points, 104 bands, k·p interpolation between the k-points, spin-polarised): 56 s on 4 vCPUs (Intel Xeon)."]}}